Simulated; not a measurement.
{"formula": "V0.25Cr0.75", "space_group": "Im-3m", "property": "random alloy", "of": {"alloy": "V1-xCrx", "x": 0.75}, "method": {"name": "r²SCAN on a special quasirandom cell of 60 atoms, at 0 K and without the entropy of mixing", "program": "The DFT code, and icet 4.0 for the arrangement", "known_error": "In our tests on six alloys of two metals, the mixing energy missed the measured or fitted one by 17 meV per atom on average, and by 48 in Cu–Au; but only one of those (Fe–V) had Cr, Fe or Co, and in other tests the formation energies of several compounds of these metals were 100 to 200 meV per atom off."}, "notes": ["The cell's spins were started in the antiferromagnetic order that was found for Cr. No other start was tried, so a lower state may exist, and a real alloy's spins may be disordered. The mixing energy is taken from each end member's own lowest state, which for V has no moments.", "In our tests on metals, r²SCAN made strong magnets' moments 14% too large on average, and gave moments to many that have no magnetic order, which can also shift a mixing energy.", "The distances are means over each shared site's 8 nearest atoms.", "r²SCAN puts the magnetic metals Cr, Fe and Co too low in energy beside many of their compounds, so one that has been made can seem unstable, most of all where that element is among its competing phases. In our tests, the formation energies of CoSb, Co₂P, Zr₂Co, HfCo₂, FeGe, FeSi and Cr₃Si lay about 0.1 to 0.2 eV per atom above measured ones, but those of Pt's alloys with Cr or Fe (CrPt₃, FePt, FePt₃ and Fe₃Pt) lay about as far below."], "values": {"mixing_energy_meV_per_atom": 34.2, "interaction_parameter_eV_per_shared_site": 0.182, "formation_energy_eV_per_atom": 0.034, "net_spin_moment_μB_per_atom": null, "mean_sizes_of_spin_moments_in_atomic_spheres_μB": {"Cr": 2.29, "V": 1.2}, "density_g_per_cm3": 6.63, "volume_Å3_per_atom": 12.96, "volume_above_vegards_law_percent": -0.7, "mean_nearest_neighbour_distances_Å": {"V–V": 2.58, "V–Cr": 2.57, "Cr–Cr": 2.56}}, "structure": {"cell": {"a": 2.959}, "sites": [[{"V": 0.25, "Cr": 0.75}, "2a", 0, 0, 0]], "relaxed_in": "r²SCAN", "starting_structure": "one between the relaxed V and Cr, both begun in the structure of V, which is a measured one from the Crystallography Open Database"}, "ground_state": {"method": "r²SCAN", "program": "dft", "energy_above_hull_meV_per_atom": 34}, "notes_on_the_results": {"notes": ["The mixing energy takes the end members on the cell's own k-points, and would be 34.4 meV per atom with them on their usual meshes. In our tests on small cells of metals, the k-points left errors of up to 4 meV per atom in the mixing energy.", "The cell's net moment of 0.02 μB per atom doesn't count as a value, since it depends on how this one arrangement shares the atoms between the two directions of spin.", "The structure is the supercell's average, in V's symmetry, and the atoms lie up to 0.12 Å from its sites. A learned potential took the relaxation's first steps, and DFT finished it.", "The formation energy is relative to antiferromagnetic bcc Cr and bcc V.", "Another structure of this formula, one from the Materials Project in space group Fm-3m, lies 3 meV per atom above the crystal, which counts as a tie, and has nearly the same volume."]}, "run_times": {"this_property": ["r²SCAN single point, 24 runs: from 1 s (1 atom, 9×9×9 k-mesh, spin-polarised) to 40 s (4 atoms, 2,000 k-points, spin-polarised, light settings) on 4 vCPUs (AMD EPYC), summing to 3.6 min.", "r²SCAN single point (60 atoms, 140 k-points, spin-polarised): 25 min on 32 vCPUs (AMD EPYC).", "r²SCAN single point (2 atoms, 4,200 k-points, spin-polarised): 55 s on 16 vCPUs (Intel Xeon).", "r²SCAN relaxation, 9 runs: from 6 s (1 atom, 20×20×20 k-mesh, 4 steps) to 57 s (1 atom, 26×26×26 k-mesh, spin-polarised, 4 steps) on 4 vCPUs, summing to 2.7 min.", "r²SCAN relaxation (60 atoms, 60 k-points, spin-polarised, 6 steps): 77 min on 16 vCPUs (AMD EPYC).", "r²SCAN single point with band energies, 4 runs: from 2 s (1 atom, 15×15×15 k-mesh, bands at 467 k-points) to 8 s (2 atoms, 8,788 k-points, bands at 819 k-points, spin-polarised) on 4 vCPUs (AMD EPYC), summing to 20 s.", "The learned potential PET-OMat, first guess at the structure, which DFT may not use (1 atom): 10 s on 4 vCPUs (AMD EPYC).", "The learned potential PET-OMat, relaxations of the shaken end members, with the choice of their supercell (60 atoms): 25 s on 4 vCPUs (AMD EPYC).", "icet and the learned potential PET-OMat, search for a special quasirandom structure, and its relaxation to start DFT from (60 atoms): 22 s on 4 vCPUs (AMD EPYC).", "r²SCAN relaxation, unconverged (60 atoms, 60 k-points, spin-polarised, 6 steps): 1.9 h on 16 vCPUs (AMD EPYC).", "Together these used 64 vCPU-hours.", "Its runs, timed or not, include those on its pure end members."]}}